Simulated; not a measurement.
{"formula": "MgHgSe2", "space_group": "I-42d", "property": "infrared spectrum", "method": {"name": "r²SCAN+rVV10, from the harmonic vibrations at Γ and the Born charges, with the response to a field in r²SCAN", "program": "dft", "known_error": "In our tests of r²SCAN on 200 measured infrared and Raman lines of 41 crystals, half of the frequencies were within 1.6% and nine in ten within 7%, soft ones worst, but no intensity was compared with a measurement."}, "notes": ["By symmetry, the optical modes are A1 + 3B1, seen in Raman spectra alone; 3B2 + 6E, seen in both Raman and infrared spectra; and 2A2, seen in neither.", "Only a few kinds of bond are examined in naming a mode's motion, so it may also stretch others.", "The lines are at their harmonic, transverse frequencies. Stability away from Γ wasn't calculated. Intensities are areas, averaged over directions and for a mole of the formula as it's written. A relative one has the largest as 100, and is null where symmetry forbids the line. Brackets give the direction of the field that is absorbed. Only the main shares of the kinetic energy are given.", "The values leave out spin–orbit coupling.", "The remaining notes are on the crystal's structure and ground state.", "The gap in r²SCAN+rVV10 is typically 20 to 30% too narrow, by our tests."], "structure": {"cell": {"a": 6.01, "c": 12.147}, "sites": [["Mg", "4a", 0, 0, 0], ["Hg", "4b", 0, 0, 0.5], ["Se", "8d", 0.2347, 0.25, 0.125]], "relaxed_in": "r²SCAN+rVV10", "starting_structure": "a calculated one from the Alexandria database"}, "values": {"infrared_active_lines": 9, "strongest_line_cm-1": 283, "its_intensity_km_per_mol": 299, "total_intensity_km_per_mol": 944, "highest_polar_longitudinal_frequency_cm-1": 314, "lines": [{"frequency_cm-1": 26, "symmetry": "E (⊥ c)", "relative_intensity": 0, "raman_active": true, "kinetic_energy": "Hg 80%, Se 18%"}, {"frequency_cm-1": 42, "symmetry": "B2 (∥ c)", "relative_intensity": 7, "raman_active": true, "kinetic_energy": "Se 49%, Hg 35%, Mg 17%"}, {"frequency_cm-1": 43, "symmetry": "B1", "relative_intensity": null, "raman_active": true, "kinetic_energy": "Hg 79%, Se 17%"}, {"frequency_cm-1": 71, "symmetry": "E (⊥ c)", "relative_intensity": 11, "raman_active": true, "kinetic_energy": "Se 58%, Hg 24%, Mg 19%"}, {"frequency_cm-1": 132, "symmetry": "E (⊥ c)", "relative_intensity": 33, "raman_active": true, "kinetic_energy": "Se 64%, Hg 29%", "motion": "stretches Hg–Se"}, {"frequency_cm-1": 158, "symmetry": "B2 (∥ c)", "relative_intensity": 31, "raman_active": true, "kinetic_energy": "Se 84%", "motion": "stretches Hg–Se"}, {"frequency_cm-1": 159, "symmetry": "B1", "relative_intensity": null, "raman_active": true, "kinetic_energy": "Se 73%, Hg 20%", "motion": "stretches Hg–Se"}, {"frequency_cm-1": 161, "symmetry": "E (⊥ c)", "relative_intensity": 15, "raman_active": true, "kinetic_energy": "Se 84%", "motion": "stretches Hg–Se"}, {"frequency_cm-1": 163, "symmetry": "A2", "relative_intensity": null, "raman_active": false, "kinetic_energy": "Se 100%", "motion": "stretches Hg–Se"}, {"frequency_cm-1": 164, "symmetry": "A1", "relative_intensity": null, "raman_active": true, "kinetic_energy": "Se 100%", "motion": "stretches Hg–Se"}, {"frequency_cm-1": 173, "symmetry": "A2", "relative_intensity": null, "raman_active": false, "kinetic_energy": "Se 100%"}, {"frequency_cm-1": 271, "symmetry": "E (⊥ c)", "relative_intensity": 57, "raman_active": true, "kinetic_energy": "Mg 88%", "motion": "stretches Mg–Se"}, {"frequency_cm-1": 283, "symmetry": "E (⊥ c)", "relative_intensity": 100, "raman_active": true, "kinetic_energy": "Mg 77%, Se 23%", "motion": "stretches Mg–Se"}, {"frequency_cm-1": 291, "symmetry": "B2 (∥ c)", "relative_intensity": 61, "raman_active": true, "kinetic_energy": "Mg 74%, Se 26%", "motion": "stretches Mg–Se"}, {"frequency_cm-1": 295, "symmetry": "B1", "relative_intensity": null, "raman_active": true, "kinetic_energy": "Mg 89%", "motion": "stretches Mg–Se"}]}, "ground_state": {"method": "r²SCAN+rVV10", "program": "dft", "energy_above_hull_meV_per_atom": 36, "magnetic_order": "none"}, "notes_on_the_results": {"notes": ["The Born charges, as means over directions and each element's atoms, are 1.93 for Mg, 2.62 for Hg and −2.27 for Se."]}, "run_times": {"this_property": ["r²SCAN+rVV10 finite-difference Γ-point phonons with their ground state (8 atoms, 5×5×5 k-mesh): 74 s on 16 vCPUs (Intel Xeon).", "r²SCAN DFPT permittivity and Born charges with their ground state (8 atoms, 5×5×5 k-mesh, 8×8×8 k-mesh for the density and further k-points of its own for the field's response): 46 s on 16 vCPUs (Intel Xeon).", "Together these used 32 vCPU-minutes."]}}